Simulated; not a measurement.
{"material": "In₂Se₃-tet on TeO₂", "family": "stacked monolayers of unlike semiconductors", "design": {"first": "TeO2", "second": "In2Se3-tet"}, "what": "The band offsets of one monolayer on another. The barrier for an electron is the second sheet's conduction edge less the first's, and for a hole the first's valence edge less the second's. Where a sheet's two faces are of different elements, the one named last faces the other sheet. A polar sheet's free structure may be given either way up. No sheet's stability was tested. Structures are Cartesian, in Å.", "method": "Each free sheet is relaxed in r²SCAN+rVV10 within its structure type, after a rough relaxation in PBEsol. Its band edges against the vacuum are HSE06's, with r²SCAN's shift by spin–orbit coupling. A slightly strained common cell, relaxed in r²SCAN+rVV10, adds the dipole that joining makes. It stands for a twisted or incommensurate stack, on which the spacing and binding depend. The sheets' mixing of states and screening of each other are left out, as are excitons, and an alloy is one ordered cell. All is in VASP, without spin polarisation.", "check_against_measurements": {"summary": "No barrier for electrons was scored against a measurement in this family. Five between dichalcogenides of Mo, W or Pt were missed by 0.07 eV on average (Baranowski 2017, Li 2021, Catanzaro 2023, Zhao 2024, Zhang 2025). The one that was found for another sheet, from MoS₂ into BN, is converted from two measurements for holes that disagree (Xing 2020, Huberich 2026), and the calculation is 1.3 eV under their mean. The barrier for holes failed its check, mostly through doubtful measurements that it missed by up to 2.8 eV, as from WSe₂ into SnS₂ (Zribi 2019). It was 0.4 to 0.5 eV too small into BN from three dichalcogenides (Ulstrup 2019, Sushko 2020, Magorrian 2022), and 0.4 too large from MoSe₂ into PbI₂ (Xiao 2020). From WS₂ into GaS it is 0.97 eV, against 0.58 for stoichiometric GaS and 0.92 for a sulphur-poor film (Lu 2021). The least change below is a guess from those misses. No binding energy was checked.", "properties": {"barrier for electrons": {"bar": "unchecked", "least_change_taken_as_resolved": "0.6 eV"}}, "failed": {"barrier for holes": "an error in a change of 1.12 eV, against a bar of 0.35 and 1.07 for predicting no change, mostly through three doubtful measurements among nine"}}, "first": {"name": "TeO2", "formula": "TeO2", "structure_type": "as in tellurite", "edges_against_the_facing_vacuum_eV": {"r2SCAN": {"valence": -6.157, "conduction": -3.107}, "HSE06": {"valence": -6.6, "conduction": -2.851}, "HSE06_with_spin_orbit_shift": {"valence": -6.601, "conduction": -2.936}}, "edges_in_this_cell's_zone": ["Γ", "Γ"], "gap_eV": 3.665, "least_direct_gap_eV": 3.665, "vacuum_rise_from_far_to_facing_side_eV": -0.0, "before_relaxing": {"symbols": ["Te", "Te", "O", "O", "O", "O", "O", "O", "Te", "Te", "O", "O"], "cell": [[5.464, 0.0, 0.0], [0.0, 5.607, 0.0], [0.0, 0.0, 18.18818]], "positions": [[5.324668, 4.923507, 10.516627], [0.139332, 0.683493, 7.671553], [4.715432, 4.608954, 8.769145], [4.250992, 3.285702, 11.18818], [0.748568, 0.998046, 9.419035], [3.945008, 0.482202, 11.18818], [1.518992, 5.124798, 7.0], [1.213008, 2.321298, 7.0], [2.871332, 2.120007, 10.516627], [2.592668, 3.486993, 7.671553], [1.983432, 3.801546, 9.419035], [3.480568, 1.805454, 8.769145]]}, "relaxed": {"symbols": ["Te", "Te", "O", "O", "O", "O", "O", "O", "Te", "Te", "O", "O"], "cell": [[5.192909, 0.0, 0.0], [0.0, 5.571095, 0.0], [0.0, 0.0, 17.974703]], "positions": [[5.083525, 4.874988, 10.424034], [0.109384, 0.696107, 7.550669], [4.474066, 4.613458, 8.643875], [4.180796, 3.175455, 10.974703], [0.718843, 0.957636, 9.330829], [3.608567, 0.389907, 10.974703], [1.584341, 5.181187, 7.0], [1.012113, 2.39564, 7.0], [2.705839, 2.08944, 10.424034], [2.48707, 3.481654, 7.550669], [1.877612, 3.743184, 9.330829], [3.315297, 1.827911, 8.643875]]}}, "second": {"name": "In2Se3-tet", "formula": "In2Se3", "structure_type": "the polar α form, whose octahedral In is nearer the other sheet for oct, and whose tetrahedral In for tet", "edges_against_the_facing_vacuum_eV": {"r2SCAN": {"valence": -5.31, "conduction": -4.104}, "HSE06": {"valence": -5.556, "conduction": -3.999}, "HSE06_with_spin_orbit_shift": {"valence": -5.501, "conduction": -3.997}}, "edges_in_this_cell's_zone": ["Γ", "Γ"], "gap_eV": 1.504, "least_direct_gap_eV": 1.504, "vacuum_rise_from_far_to_facing_side_eV": -1.433, "before_relaxing": {"symbols": ["Se", "In", "Se", "In", "Se"], "cell": [[4.0348, 0.0, 0.0], [-2.0174, 3.494239, 0.0], [0.0, 0.0, 20.217328]], "positions": [[0.0, 0.0, 7.0], [0.0, 2.329493, 8.199109], [0.0, 2.329493, 10.819109], [2.0174, 1.164746, 12.018218], [0.0, 0.0, 13.217328]]}, "relaxed": {"symbols": ["Se", "In", "Se", "In", "Se"], "cell": [[4.032916, 0.0, 0.0], [-2.016458, 3.492607, 0.0], [0.0, 0.0, 20.744168]], "positions": [[0.0, 0.0, 7.0], [-0.0, 2.328405, 8.237844], [-0.0, 2.328405, 10.748834], [2.016458, 1.164202, 12.42927], [0.0, 0.0, 13.744168]]}}, "alignment": "type I, with both carriers lowest in In₂Se₃-tet", "barriers_from_first_into_second_eV": {"electron": -1.038, "hole": -1.123}, "stack": {"principal_strains": [[0.0134, -0.0254], [0.0275, -0.0129]], "spacing_A": 3.156, "rigid_binding_meV_per_A2": 13.11, "rise_of_second_sheet_by_the_dipole_eV": 0.024, "before_relaxing": {"symbols": ["Te", "Te", "O", "O", "O", "O", "O", "O", "Te", "Te", "O", "O", "Te", "Te", "O", "O", "O", "O", "O", "O", "Te", "Te", "O", "O", "Te", "Te", "O", "O", "O", "O", "O", "O", "Te", "Te", "O", "O", "Te", "Te", "O", "O", "O", "O", "O", "O", "Te", "Te", "O", "O", "Te", "Te", "O", "O", "O", "O", "O", "O", "Te", "Te", "O", "O", "Te", "Te", "O", "O", "O", "O", "O", "O", "Te", "Te", "O", "O", "Se", "In", "Se", "In", "Se", "Se", "In", "Se", "In", "Se", "Se", "In", "Se", "In", "Se", "Se", "In", "Se", "In", "Se", "Se", "In", "Se", "In", "Se", "Se", "In", "Se", "In", "Se", "Se", "In", "Se", "In", "Se", "Se", "In", "Se", "In", "Se", "Se", "In", "Se", "In", "Se", "Se", "In", "Se", "In", "Se", "Se", "In", "Se", "In", "Se", "Se", "In", "Se", "In", "Se"], "cell": [[11.94324, 0.0, 0.0], [3.959741, 14.3543, 0.0], [0.0, 0.0, 27.706871]], "positions": [[9.047321, 5.433016, 10.424034], [11.496697, 11.313668, 7.550669], [9.467084, 5.938411, 8.643875], [9.042291, 7.308558, 10.974703], [11.076933, 10.808273, 9.330829], [8.223123, 9.964569, 10.974703], [12.320895, 6.782116, 7.0], [11.501727, 9.438125, 7.0], [9.841737, 8.920804, 10.424034], [10.70228, 7.82588, 7.550669], [11.371895, 7.882042, 9.330829], [9.172123, 8.864641, 8.643875], [4.406284, 3.040632, 10.424034], [6.85566, 8.921285, 7.550669], [4.826047, 3.546028, 8.643875], [4.401254, 4.916175, 10.974703], [6.435896, 8.41589, 9.330829], [3.582086, 7.572186, 10.974703], [7.679858, 4.389732, 7.0], [6.86069, 7.045742, 7.0], [5.2007, 6.528421, 10.424034], [6.061244, 5.433497, 7.550669], [6.730858, 5.489659, 9.330829], [4.531086, 6.472258, 8.643875], [11.027191, 12.610166, 10.424034], [9.516826, 4.136518, 7.550669], [11.446954, 13.115561, 8.643875], [7.06242, 0.131408, 10.974703], [9.097063, 3.631123, 9.330829], [6.243253, 2.787419, 10.974703], [14.300765, 13.959266, 7.0], [9.521857, 2.260975, 7.0], [7.861866, 1.743654, 10.424034], [8.72241, 0.64873, 7.550669], [9.392025, 0.704892, 9.330829], [7.192252, 1.687491, 8.643875], [11.708487, 0.648249, 10.424034], [2.214623, 6.528901, 7.550669], [12.128251, 1.153644, 8.643875], [11.703457, 2.523792, 10.974703], [1.794859, 6.023507, 9.330829], [10.884289, 5.179802, 10.974703], [3.038822, 1.997349, 7.0], [2.219653, 4.653359, 7.0], [12.502903, 4.136037, 10.424034], [1.420207, 3.041114, 7.550669], [2.089821, 3.097276, 9.330829], [11.833289, 4.079874, 8.643875], [6.386154, 10.217782, 10.424034], [4.87579, 1.744134, 7.550669], [6.805917, 10.723178, 8.643875], [6.381124, 12.093325, 10.974703], [4.456026, 1.23874, 9.330829], [1.602216, 0.395036, 10.974703], [9.659729, 11.566883, 7.0], [8.840561, 14.222892, 7.0], [7.18057, 13.705571, 10.424034], [8.041114, 12.610647, 7.550669], [8.710728, 12.666809, 9.330829], [6.510956, 13.649408, 8.643875], [13.688358, 7.825399, 10.424034], [4.194493, 13.706051, 7.550669], [14.108121, 8.330794, 8.643875], [13.683327, 9.700942, 10.974703], [3.77473, 13.200657, 9.330829], [12.86416, 12.356952, 10.974703], [5.018692, 9.174499, 7.0], [4.199524, 11.830509, 7.0], [14.482774, 11.313187, 10.424034], [3.400077, 10.218264, 7.550669], [4.069691, 10.274426, 9.330829], [13.81316, 11.257025, 8.643875], [6.265615, 10.935725, 13.962703], [8.257934, 9.739533, 15.200547], [8.257934, 9.739533, 17.711537], [6.269172, 8.543342, 19.391973], [6.265615, 10.935725, 20.706871], [10.246696, 10.935725, 13.962703], [12.239014, 9.739533, 15.200547], [12.239014, 9.739533, 17.711537], [10.250252, 8.543342, 19.391973], [10.246696, 10.935725, 20.706871], [14.227776, 10.935725, 13.962703], [4.276854, 9.739533, 15.200547], [4.276854, 9.739533, 17.711537], [14.231332, 8.543342, 19.391973], [14.227776, 10.935725, 20.706871], [4.28041, 7.34715, 13.962703], [6.272729, 6.150958, 15.200547], [6.272729, 6.150958, 17.711537], [4.283967, 4.954767, 19.391973], [4.28041, 7.34715, 20.706871], [8.26149, 7.34715, 13.962703], [10.253809, 6.150958, 15.200547], [10.253809, 6.150958, 17.711537], [8.265047, 4.954767, 19.391973], [8.26149, 7.34715, 20.706871], [12.24257, 7.34715, 13.962703], [2.291649, 6.150958, 15.200547], [2.291649, 6.150958, 17.711537], [12.246127, 4.954767, 19.391973], [12.24257, 7.34715, 20.706871], [2.295205, 3.758575, 13.962703], [4.287524, 2.562383, 15.200547], [4.287524, 2.562383, 17.711537], [2.298761, 1.366192, 19.391973], [2.295205, 3.758575, 20.706871], [6.276285, 3.758575, 13.962703], [8.268604, 2.562383, 15.200547], [8.268604, 2.562383, 17.711537], [6.279842, 1.366192, 19.391973], [6.276285, 3.758575, 20.706871], [10.257365, 3.758575, 13.962703], [12.249684, 2.562383, 15.200547], [12.249684, 2.562383, 17.711537], [10.260922, 1.366192, 19.391973], [10.257365, 3.758575, 20.706871], [0.31, 0.17, 13.962703], [6.262059, 13.328108, 15.200547], [6.262059, 13.328108, 17.711537], [4.273297, 12.131917, 19.391973], [0.31, 0.17, 20.706871], [4.29108, 0.17, 13.962703], [10.243139, 13.328108, 15.200547], [10.243139, 13.328108, 17.711537], [8.254377, 12.131917, 19.391973], [4.29108, 0.17, 20.706871], [8.27216, 0.17, 13.962703], [14.224219, 13.328108, 15.200547], [14.224219, 13.328108, 17.711537], [12.235457, 12.131917, 19.391973], [8.27216, 0.17, 20.706871]]}, "relaxed": {"symbols": ["Te", "Te", "O", "O", "O", "O", "O", "O", "Te", "Te", "O", "O", "Te", "Te", "O", "O", "O", "O", "O", "O", "Te", "Te", "O", "O", "Te", "Te", "O", "O", "O", "O", "O", "O", "Te", "Te", "O", "O", "Te", "Te", "O", "O", "O", "O", "O", "O", "Te", "Te", "O", "O", "Te", "Te", "O", "O", "O", "O", "O", "O", "Te", "Te", "O", "O", "Te", "Te", "O", "O", "O", "O", "O", "O", "Te", "Te", "O", "O", "Se", "In", "Se", "In", "Se", "Se", "In", "Se", "In", "Se", "Se", "In", "Se", "In", "Se", "Se", "In", "Se", "In", "Se", "Se", "In", "Se", "In", "Se", "Se", "In", "Se", "In", "Se", "Se", "In", "Se", "In", "Se", "Se", "In", "Se", "In", "Se", "Se", "In", "Se", "In", "Se", "Se", "In", "Se", "In", "Se", "Se", "In", "Se", "In", "Se", "Se", "In", "Se", "In", "Se"], "cell": [[11.94324, 0.0, 0.0], [3.959741, 14.3543, 0.0], [0.0, 0.0, 27.885141]], "positions": [[9.056691, 5.413001, 10.470833], [11.489847, 11.330106, 7.556419], [9.433623, 5.963517, 8.690307], [9.04499, 7.319858, 11.00826], [11.110379, 10.77833, 9.340341], [8.213556, 9.978864, 11.013392], [12.323287, 6.759665, 7.033853], [11.509386, 9.426106, 7.002648], [9.849025, 8.955719, 10.434053], [10.701578, 7.795646, 7.586916], [11.361202, 7.873573, 9.368605], [9.182915, 8.883264, 8.6577], [4.411578, 3.021328, 10.472197], [6.845217, 8.938982, 7.559015], [4.787851, 3.577846, 8.693699], [4.39676, 4.928844, 11.037662], [6.47049, 8.385976, 9.341852], [3.572199, 7.598429, 10.971966], [7.688512, 4.36828, 7.038026], [6.866304, 7.035089, 7.003211], [5.20306, 6.560774, 10.436439], [6.063051, 5.402226, 7.590184], [6.720754, 5.477, 9.372902], [4.544517, 6.48149, 8.657445], [11.030952, 12.591324, 10.471513], [9.509221, 4.152047, 7.556778], [11.417684, 13.141112, 8.691455], [7.039452, 0.144049, 11.011707], [9.13116, 3.601721, 9.342104], [6.234941, 2.800525, 10.984935], [14.304595, 13.937913, 7.037356], [9.529551, 2.24846, 7.004841], [7.864583, 1.771805, 10.433535], [8.720666, 0.616971, 7.587485], [9.3778, 0.693349, 9.370667], [7.204173, 1.70243, 8.654352], [11.720599, 0.630625, 10.472485], [2.203597, 6.545331, 7.548339], [12.094293, 1.186813, 8.692558], [11.708459, 2.537015, 11.042271], [1.830709, 5.993529, 9.330763], [10.88013, 5.207825, 10.995352], [3.044046, 1.976668, 7.036715], [2.22387, 4.640928, 7.0], [12.507981, 4.170224, 10.439013], [1.420328, 3.009102, 7.590049], [2.079483, 3.085706, 9.372955], [11.843659, 4.091971, 8.661822], [6.394593, 10.200462, 10.476505], [4.865461, 1.76303, 7.55563], [6.774253, 10.751426, 8.695721], [6.372762, 12.111502, 11.020853], [4.487882, 1.211865, 9.338331], [1.602731, 0.421425, 10.988701], [9.669433, 11.546069, 7.035383], [8.847443, 14.213603, 7.00219], [7.185343, 13.739664, 10.427596], [8.043085, 12.578805, 7.584521], [8.700996, 12.651972, 9.365643], [6.522769, 13.659949, 8.648807], [13.691542, 7.804981, 10.457956], [4.183567, 13.723811, 7.554623], [14.069926, 8.360669, 8.678707], [13.673031, 9.70828, 11.022494], [3.81146, 13.173592, 9.338014], [12.851436, 12.376829, 11.007717], [5.023792, 9.153713, 7.037474], [4.205707, 11.821244, 7.001853], [14.482141, 11.343347, 10.437923], [3.400292, 10.187668, 7.587751], [4.055252, 10.261104, 9.369965], [13.820854, 11.273046, 8.659705], [6.26488, 10.940156, 14.176945], [8.255306, 9.710529, 15.390856], [8.259987, 9.748127, 17.905231], [6.27079, 8.552985, 19.579507], [6.264576, 10.923398, 20.881985], [10.245711, 10.949008, 14.15226], [12.239344, 9.719073, 15.378751], [12.239289, 9.745154, 17.896402], [10.249133, 8.555863, 19.581868], [10.247915, 10.925079, 20.881971], [14.2378, 10.957054, 14.178413], [4.276946, 9.713125, 15.40034], [4.278259, 9.742863, 17.912797], [14.231751, 8.557731, 19.582272], [14.226902, 10.924155, 20.884298], [4.292724, 7.360275, 14.180059], [6.272752, 6.126285, 15.409816], [6.274716, 6.15502, 17.921153], [4.285455, 4.969552, 19.582788], [4.278652, 7.336117, 20.884701], [8.250234, 7.356339, 14.173977], [10.245201, 6.122356, 15.386181], [10.255447, 6.158291, 17.901847], [8.266269, 4.966618, 19.58041], [8.261761, 7.33503, 20.884701], [12.236903, 7.361307, 14.15306], [2.292421, 6.129492, 15.379928], [2.289972, 6.154868, 17.89699], [12.244866, 4.967478, 19.581579], [12.242747, 7.336416, 20.881521], [2.293016, 3.771464, 14.148241], [4.292397, 2.548837, 15.383542], [4.285542, 2.566718, 17.899334], [2.297635, 1.379039, 19.582167], [2.295335, 3.747738, 20.881047], [6.282039, 3.785369, 14.168441], [8.266513, 2.54251, 15.397416], [8.269443, 2.566348, 17.910936], [6.281335, 1.380495, 19.583062], [6.275314, 3.745899, 20.885141], [10.248092, 3.768999, 14.157039], [12.244156, 2.543851, 15.381334], [12.249192, 2.569379, 17.897992], [10.262059, 1.377102, 19.577805], [10.256835, 3.745595, 20.882262], [0.303971, 0.17918, 14.171996], [6.262615, 13.307272, 15.383414], [6.261894, 13.335021, 17.898507], [4.273998, 12.142443, 19.578543], [0.309957, 0.157662, 20.881759], [4.292942, 0.188419, 14.152664], [10.248226, 13.309903, 15.37853], [10.24271, 13.333887, 17.895668], [8.253858, 12.143179, 19.582202], [4.291056, 0.158027, 20.880333], [8.284995, 0.189867, 14.166198], [14.221419, 13.308826, 15.400703], [14.225957, 13.332124, 17.913291], [12.236514, 12.14567, 19.581524], [8.271426, 0.1581, 20.883726]]}}, "run_times": ["r²SCAN+rVV10 relaxation of a free sheet in VASP, on 6×6 k-points (12 atoms): 1,991 s on 16 vCPUs (AMD EPYC).", "r²SCAN and HSE06 bands of a free sheet in VASP, on 10×8 k-points (12 atoms): 600 s on 60 vCPUs (AMD EPYC).", "r²SCAN bands of a free sheet with spin–orbit coupling in VASP, on 10×8 k-points (12 atoms): 339 s on 60 vCPUs (AMD EPYC).", "r²SCAN+rVV10 relaxation of a free sheet in VASP, on 8×8 k-points (5 atoms): 721 s on 16 vCPUs (AMD EPYC).", "r²SCAN and HSE06 bands of a free sheet in VASP, on 12×12 k-points (5 atoms): 525 s on 16 vCPUs (Intel Xeon).", "r²SCAN bands of a free sheet with spin–orbit coupling in VASP, on 24×24 k-points (5 atoms): 746 s on 16 vCPUs (AMD EPYC).", "r²SCAN+rVV10 search for the stack's spacing in VASP, on 2×2 k-points (132 atoms): 3,510 s on 60 vCPUs (Intel Xeon).", "r²SCAN+rVV10 relaxation of the stack in VASP, on 2×2 k-points, 3 runs (132 atoms): 2,155 to 4,425 s each on 60 vCPUs (Intel Xeon).", "r²SCAN+rVV10 energy and dipole of the stack in VASP, on 2×2 k-points (132 atoms): 1,549 s on 60 vCPUs (Intel Xeon).", "r²SCAN+rVV10 energy and dipole of the stack's lower sheet in VASP, on 2×2 k-points (72 atoms): 1,324 s on 60 vCPUs (AMD EPYC).", "r²SCAN+rVV10 energy and dipole of the stack's upper sheet in VASP, on 2×2 k-points (60 atoms): 1,487 s on 60 vCPUs (AMD EPYC)."]}